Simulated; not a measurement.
{"formula": "Ba2MgPd3Sn4", "space_group": "P-4m2", "property": "Mössbauer parameters", "of": {"nucleus": "119Sn"}, "method": {"name": "r²SCAN", "program": "dft", "known_error": "In our tests its isomer shifts missed 27 measured ones by 0.12 mm/s on average, and its splittings were typically a quarter off, and too large for tin(II)."}, "notes": ["The parameters are for atoms at rest. Velocities are for the γ ray of 23.87 keV. The splitting has the sign of eQVzz, for the excited level's tabulated quadrupole moment Q of −132 mb (Stone, IAEA, INDC(NDS)-0833, 2021). A site's number counts its element's sites in the structure's order.", "The isomer shift is against CaSnO₃ or SnO₂, from the density at the nucleus by a straight line that is fitted to the measured shifts of 27 sites. How well it ranks similar crystals hasn't been tested.", "Spin–orbit coupling is left out, which can move the gradients at and beside Sn. In our tests it moved some heavy elements' by next to nothing, and Bi's in Bi₂Se₃ by over half."], "structure": {"cell": {"a": 4.74, "c": 11.294}, "sites": [["Ba", "2g", 0, 0.5, 0.252], ["Mg", "1a", 0, 0, 0], ["Pd", "1b", 0.5, 0.5, 0], ["Pd", "2g", 0, 0.5, 0.6207], ["Sn", "1c", 0.5, 0.5, 0.5], ["Sn", "1d", 0, 0, 0.5], ["Sn", "2g", 0, 0.5, 0.8637]], "relaxed_in": "r²SCAN", "starting_structure": "a calculated one from the Alexandria database"}, "values": {"sites": {"Sn1": {"isomer_shift_mm_per_s": 1.98, "quadrupole_splitting_mm_per_s": 0.96, "Vzz_1e21_V_per_m2": -11.6, "asymmetry": 0, "Vzz_axis": "along c"}, "Sn2": {"isomer_shift_mm_per_s": 1.97, "quadrupole_splitting_mm_per_s": 1.02, "Vzz_1e21_V_per_m2": -12.3, "asymmetry": 0, "Vzz_axis": "along c"}, "Sn3": {"isomer_shift_mm_per_s": 1.97, "quadrupole_splitting_mm_per_s": 0.84, "Vzz_1e21_V_per_m2": -10.1, "asymmetry": 0.08, "Vzz_axis": "at right angles to c"}}, "mean_isomer_shift_mm_per_s": 1.97}, "ground_state": {"method": "r²SCAN", "program": "dft", "energy_above_hull_meV_per_atom": 60, "magnetic_order": "none"}, "notes_on_the_results": {"notes": ["By Löwdin's projections, Sn1's valence shell holds 1.42 s and 2.65 p electrons, of which the p orbital along the axis of Vzz holds 0.99 electrons, and the two across it 0.83 each on average; Sn2's valence shell holds 1.41 s and 2.64 p electrons, of which the p orbital along the axis of Vzz holds 0.99 electrons, and the two across it 0.82 each on average; Sn3's valence shell holds 1.48 s and 3.18 p electrons, of which the p orbital along the axis of Vzz holds 1.19 electrons, and the two across it 0.99 each on average. These counts move charge from anions to cations, so they compare only between sites with like neighbours, and to about 0.03 electron. In our tests an imbalance of under 0.2 electron followed the gradient poorly. In a few test crystals an s electron was worth about +3.6 mm/s of shift, and a p electron −0.4."]}, "run_times": {"this_property": ["r²SCAN single point with electric field gradients, 2 runs (10 atoms): 17 s (726 k-points) and 31 s (1,440 k-points) on 16 vCPUs (AMD EPYC).", "r²SCAN single point (10 atoms, 384 k-points): 49 s on 4 vCPUs (AMD EPYC).", "Together these used 16 vCPU-minutes."]}}